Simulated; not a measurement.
{"formula": "Cr3Sn2Se8", "space_group": "C2/m", "property": "lattice thermal conductivity", "of": {"temperature_K": 300}, "method": {"name": "the phonons' Boltzmann equation with three-phonon, four-phonon and isotope scattering but none by electrons or spins, and wave-like tunnelling between branches, on forces from r²SCAN", "program": "The DFT code, phono3py 4.13 and FourPhonon 1.3, with our own scripts for the force constants", "known_error": "In our test of r²SCAN near 300 K on 44 crystals that are bonded in three dimensions, it lay typically 13% above single crystals' measured values and 50% above polycrystals', and one in ten was off by a factor of 2. None of those was a metal or a magnet, or held hydrogen."}, "notes": ["The crystal is taken as perfectly ordered, and any mixing of its elements on one kind of site, as in a solid solution, would usually lower the conductivity, and greatly if their masses differ widely.", "The conductivity is a mean over directions, for the perfect lattice as it is at 0 K, whether or not that survives to this temperature.", "The force constants were fitted to the forces in 54 randomly displaced supercells, without the long-range forces of Born charges, which need a gap.", "In r²SCAN the crystal has no gap, or one of under 0.1 eV. Heat that electrons carry, which is most of a good metal's, is left out, and so is their scattering of phonons. In our test, InAs, InSb and black phosphorus, whose calculated gaps are under 0.1 eV, came within 13% of their measured conductivities. Cu, TiC and θ-TaN came within 15% of the lattice's part in published calculations that have that scattering, but W was 4 times as high. Al was about 2 to 3.5 times as high as published even without it. TiN, HfN, TaC and NbC, which were checked for their high values, were 4 to 9 times as high as published lattice parts.", "The strongest bonds set the cubic forces' share, which says little of a loosely held atom.", "The carriers' medians are weighted by the heat that each mode carries, and that of the free path needn't be the product of the other two. These medians follow whichever modes still carry the heat, so more scattering can raise them.", "Branches are counted from the lowest at each wavevector.", "The phonons' mesh has 630 wavevectors, and a listed mode's share of the heat is that of all its equivalent wavevectors together. The modes nearest Γ also stand for the longer waves that the mesh misses, so their shares, and those of the lowest frequencies, depend on the mesh.", "Tunnelling between branches is in the conductivity, and is left out of the shares of the heat and of the medians.", "An element's sites are numbered in the order in which the structure lists them.", "The heat capacity and the diffusivity too are the vibrations' alone.", "The supercells' electrons are smeared by 0.2 eV, which weakens any anomaly that comes from the Fermi surface.", "Wavevectors q are in the reciprocal axes of the conventional cell.", "The values leave out spin–orbit coupling.", "The remaining notes are on the crystal's structure and ground state.", "Without a U, r²SCAN can turn an insulating sulfide or selenide with moments into a metal, as r²SCAN did GaV₄S₈ in our tests, though most such metals had no gap in HSE06 either.", "r²SCAN can give a metal moments that are too large, or that the real one lacks, and can choose the wrong order."], "caution": "Some of these results are doubtful; see the notes after them.", "structure": {"cell": {"a": 13.28, "b": 7.543, "c": 6.471, "beta": 108.34}, "sites": [["Cr", "2a", 0, 0, 0], ["Cr", "4h", 0, 0.2502, 0.5], ["Sn", "4i", 0.2449, 0, 0.4757], ["Se", "4i", 0.1101, 0, 0.7333], ["Se", "4i", 0.3877, 0, 0.2732], ["Se", "8j", 0.1123, 0.2461, 0.2453]], "relaxed_in": "r²SCAN", "starting_structure": "a calculated one from the Alexandria database"}, "values": {"conductivity_W_per_m_K": 2.2, "conductivity_by_axis_W_per_m_K": {"a": 2.3, "b": 2.8, "c": 1.6}, "principal_conductivities_W_per_m_K": [1.4, 2.3, 2.8], "isotopically_pure_conductivity_W_per_m_K": 2.2, "conductivity_in_100_nm_grains_W_per_m_K": 1.5, "conductivity_by_axis_within_one_100_nm_grain_W_per_m_K": {"a": 1.4, "b": 2.0, "c": 1.0}, "frequency_below_which_heat_is_carried_in_100_nm_grains_cm-1": {"50%": 43, "90%": 112}, "percent_of_heat_by_the_lowest_three_branches_in_100_nm_grains": 71, "lattice_thermal_diffusivity_mm2_per_s": 1.3, "isochoric_heat_capacity_MJ_per_m3_K": 1.66, "heat_carriers": {"median_free_path_nm": 39, "median_speed_km_per_s": 2.0, "median_lifetime_ps": 18, "percent_of_heat_capacity_that_carries_half_the_heat": 0.65}, "frequency_below_which_heat_is_carried_cm-1": {"50%": 35, "90%": 86}, "percent_of_heat_by_frequency_cm-1": {"0 to 20": 15, "20 to 40": 42, "40 to 60": 23, "60 to 80": 8, "80 to 100": 4, "100 to 120": 2, "120 to 140": 1, "over 140": 5}, "percent_of_heat_by_branch": {"1": 22, "2": 28, "3": 30, "4": 2, "5": 3, "6": 2, "7 to 39": 13}, "modes_that_carry_the_most_heat": [{"branch": 3, "at": "q = (0, 1/7, 0)", "equivalent_wavevectors": 2, "frequency_cm-1": 26, "speed_km_per_s": 4.0, "lifetime_ps": 59, "percent_of_heat": 4.0}, {"branch": 3, "at": "q = (1/5, 0, 0)", "equivalent_wavevectors": 2, "frequency_cm-1": 22, "speed_km_per_s": 4.1, "lifetime_ps": 74, "percent_of_heat": 4.0}, {"branch": 3, "at": "q = (1/5, 1/7, −1/9)", "equivalent_wavevectors": 4, "frequency_cm-1": 34, "speed_km_per_s": 3.5, "lifetime_ps": 44, "percent_of_heat": 3.4}, {"branch": 3, "at": "q = (0, 0, 1/9)", "equivalent_wavevectors": 2, "frequency_cm-1": 20, "speed_km_per_s": 3.2, "lifetime_ps": 64, "percent_of_heat": 2.4}, {"branch": 2, "at": "q = (1/5, 1/7, 0)", "equivalent_wavevectors": 4, "frequency_cm-1": 20, "speed_km_per_s": 2.4, "lifetime_ps": 57, "percent_of_heat": 2.3}, {"branch": 2, "at": "q = (1/5, 0, −1/9)", "equivalent_wavevectors": 2, "frequency_cm-1": 15, "speed_km_per_s": 2.2, "lifetime_ps": 120, "percent_of_heat": 2.1}, {"branch": 1, "at": "q = (0, 1/7, 1/9)", "equivalent_wavevectors": 4, "frequency_cm-1": 19, "speed_km_per_s": 2.0, "lifetime_ps": 68, "percent_of_heat": 1.9}, {"branch": 3, "at": "q = (1/5, 1/7, 0)", "equivalent_wavevectors": 4, "frequency_cm-1": 34, "speed_km_per_s": 3.9, "lifetime_ps": 18, "percent_of_heat": 1.8}], "heat_capacity_weighted_anharmonic_linewidth_percent_of_frequency": 2.0, "cubic_forces_at_classical_thermal_displacements_percent_of_harmonic": 21, "four_phonon_percent_of_heat_carrying_phonons_scattering": 7, "tunnelling_percent_of_conductivity": 5}, "ground_state": {"method": "r²SCAN", "program": "dft", "energy_above_hull_meV_per_atom": 37, "magnetic_order": "antiferromagnetic"}, "notes_on_the_results": {"notes": ["The direction of the lowest principal value lies 7° from the normal to a and b.", "The forces are those of the antiferromagnetic state that was calculated, at 0 K. Its spins then have less symmetry than the crystal, so the fit averages the force constants over their domains, and misses the harmonic forces by 3.0%. Heat that the spins carry is left out, and so is their scattering of phonons. That scattering would lower the lattice's part, above all where the spins are disordered.", "The conductivity would be 8% higher without four-phonon scattering, and unchanged in the relaxation-time approximation.", "Our own correction for the longest sound waves, which phono3py's mesh samples poorly, gives 14% of the conductivity.", "The grains' walls are taken to scatter every phonon. The conductivity in grains includes 0.12 W/(m K) of tunnelling, which was calculated again with the walls' scattering added to the modes' widths. The values by axis within one grain include tunnelling.", "Tunnelling isn't calculated again for the mean values without four-phonon scattering and with one isotope of each element, but is held at 0.12 W/(m K).", "By the fitted force constants, the lowest optical mode at Γ is 61 cm⁻¹, with 78% of its kinetic energy on Sn and 22% on Se (19% on Se3); and the lowest mode of the waves that double the cell, at q = (0, 0, 1/2), is 38 cm⁻¹, moving the atoms mostly along a, with 67% of its kinetic energy on Se (25% on Se3 and 22% on Se2), 18% on Sn and 14% on Cr (14% on Cr2). Under 40 cm⁻¹ the fit can be off by tens of cm⁻¹, and can hide a weak instability. A mode can be low because its atoms are heavy, so these shares needn't show which atom is held most loosely.", "A separate calculation of its harmonic spectrum, by frozen waves, found no imaginary mode at its own wavevectors.", "The remaining notes are on the crystal's structure and ground state.", "In its magnetic order, a distortion shifts atoms by up to 0.05 Å, which is averaged out in the structure that is given."]}, "run_times": {"this_property": ["Drawing of randomly displaced supercells: 2 s on 4 vCPUs (Intel Xeon).", "r²SCAN single point, 58 runs (spin-polarised): from 1.8 min (78 atoms, 2×2×2 k-mesh) to 12 min (130 atoms, 18 k-points) on 16 vCPUs, summing to 3.6 h.", "phono3py and FourPhonon, phonon Boltzmann transport with three-phonon scattering and randomly sampled four-phonon processes, after a fit of force constants to given forces (13 atoms, 630 three-phonon q-points): 4.3 min on 16 vCPUs (AMD EPYC).", "Together these used 59 vCPU-hours."]}}